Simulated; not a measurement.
{"formula": "KLi2Bi", "space_group": "Pmmn", "property": "refractive index and optical absorption", "method": {"name": "r²SCAN+rVV10 by independent particles, moved to HSE06's gap, without excitons, local fields, phonons or spin–orbit coupling", "program": "dft", "known_error": "In our tests on 54 crystals with direct gaps over 1.2 eV, it missed the refractive index measured below the gap by 3% on average, while Abbe numbers were about a quarter too high, and absorption near the edge was often only half the measured."}, "notes": ["If p, d or f levels of Bi form a band edge, spin–orbit coupling mixes them, which can shrink the spread between polarisations.", "The onsets share the error of HSE06's gap. In our tests on 56 compounds of Tl, Pb or Bi, HSE06 without spin–orbit coupling missed the measured gap by 0.5 eV on average, and was usually too wide.", "The remaining notes are on the crystal's structure and ground state.", "The ground state's two gaps alone don't show whether spin–orbit coupling has inverted the bands.", "Without spin–orbit coupling, the gap in r²SCAN+rVV10 of a compound of Pb, Bi or Po can be far wider than the real one, as it is in PbTe and Bi₂Te₃.", "With spin–orbit coupling a gap in r²SCAN+rVV10 is usually too narrow, unless the bands are inverted, so it needn't be nearer the real one than the gap without."], "caution": "Some of these results are doubtful; see the notes after them.", "structure": {"origin_choice": 2, "cell": {"a": 4.858, "b": 7.163, "c": 6.544}, "sites": [["K", "2a", 0.25, 0.25, 0.1118], ["Li", "4e", 0.25, 0.0506, 0.6044], ["Bi", "2b", 0.25, 0.75, 0.3178]], "relaxed_in": "r²SCAN+rVV10", "starting_structure": "a calculated one, made by putting other elements into a structure from the Materials Project or the Crystallography Open Database and relaxing it with the learned potential PET-OMat"}, "values": {"refractive_index_at_long_wavelengths": 2.73, "electronic_permittivity": 7.43, "refractive_index_at_589_nm": 3.33, "refractive_index_at_589_nm_by_polarisation": {"along a": 3.2, "along b": 3.21, "along c": 3.56}, "birefringence_at_long_wavelengths": 0.056, "birefringence_at_589_nm": 0.36, "abbe_number": null, "onset_of_direct_absorption_at_1_per_μm_eV": 1.36, "onset_above_band_gap_eV": 0.53, "onset_of_direct_absorption_at_10_per_μm_eV": 2.32, "direct_absorption_at_589_nm_per_μm": 7.0, "efficiency_of_an_ideal_solar_cell_0.5_μm_thick_by_direct_absorption_percent": 20.8}, "ground_state": {"method": "r²SCAN+rVV10", "program": "dft", "energy_above_hull_meV_per_atom": 0, "magnetic_order": "none"}, "notes_on_the_results": {"notes": ["Every transition is moved up by 0.08 eV, which makes the least direct gap 0.83 eV, as in HSE06. That is also its band gap.", "The transition across r²SCAN+rVV10's least direct gap, at Γ, is allowed: its Kane energy 2|p|²/m is 1.51 eV, as a mean over polarisations (4.5 along a, 0.00 along b and 0.00 along c).", "Direct absorption that is under 1 per μm, but can still matter in a thick piece, begins at the least direct gap of 0.83 eV.", "Some polarisation reaches 1 per μm at 0.87 eV, and at 1.74 eV all of them do, a spread of 0.87 eV. By axis, it is first reached at 0.87 eV along a, 1.39 eV along b and 1.74 eV along c.", "Up to 8 eV, the mean ε₂, smoothed by 0.1 eV, has a peak of 13 at 3.6 eV.", "Light of 589 nm lies above the direct gap, so the index there is the real part of a complex one, which we haven't tested and which can change fast with the wavelength. The mean index rises by 0.4541 from 656 to 486 nm, for an Abbe number of 5.1, which doesn't count, since the crystal absorbs at or near those wavelengths.", "Sunlight (AM1.5G) offers 52.8 mA/cm² above the band gap of 0.83 eV, of which a film 500 nm thick on a mirror, with no reflection at its front, absorbs 41.9. With only the radiative loss of a perfect absorber with that gap, a film's efficiency would be 20.8%.", "Spin–orbit coupling, which is left out, narrows the least direct gap by 0.33 eV, and may move the onsets by as much. The absorption at 589 nm could then be much stronger. A solar cell's efficiency could be far from this one.", "Spin–orbit coupling may invert these bands, which would make this spectrum's edge false.", "The remaining notes are on the crystal's structure and ground state.", "Learned potentials relaxed some other structures of this formula and put them higher, and DFT didn't calculate them, so one may still be lower."]}, "run_times": {"this_property": ["HSE06 single point (8 atoms, 64 k-points): 11 s on 16 vCPUs (Intel Xeon).", "r²SCAN+rVV10 single point with independent-particle optics (8 atoms, 144 k-points, 72-point k-mesh for the optics, 71 bands, k·p interpolation between the k-points): 57 s on 4 vCPUs (Intel Xeon).", "r²SCAN+rVV10 single point with independent-particle optics (8 atoms, 144 k-points, 1 k-point for the optics, 14 empty bands): 23 s on 4 vCPUs (Intel Xeon).", "Together these used 8.3 vCPU-minutes."]}}